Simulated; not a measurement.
{"formula": "Y3CuAg", "space_group": "Cmcm", "property": "orbital make-up of the electronic states", "method": {"name": "r²SCAN, with Löwdin's projections of the states", "program": "our DFT code", "known_error": "In our tests on 61 crystals, our DFT code and VASP agreed within 0.05 eV on a centre and 1 point on a share nine times in ten, but another choice of orbitals often changes a share by 10 to 60% of itself, and typically moves a centre by 0.1 eV, or by 0.3 for an early metal's d and 0.7 for a metal's p."}, "notes": ["Our DFT code projects the states on free atoms' orbitals, made orthogonal by Löwdin's method, and our own script averages over energy, so counts and shares are approximate.", "A shell's centre is the mean energy of the middle 80% of its filled states, over all its element's atoms, and its marks are the means around their 10% and 90% points. Its count includes its share of the bonds, so a formally empty shell has one too.", "Energies are from the Fermi level, and states are counted down to −12 eV, or −17 for Y 4d. A shell may have gaps between its marks, so its centre is a mean and needn't be a level. Weight in a distant band can pull a mark far out, and the centre too.", "Densities of states are of both spins, and are converged to about 5%, except beside narrow peaks and in dips. Those at the Fermi level are averaged over about 0.1 eV, so beside a steep edge they take in its tail.", "The rest of the states lies in shells that aren't named, such as most elements' outer s, or in no orbital, as between the atoms. Most metals' empty p shells aren't projected on, so their neighbours' counts and shares take in part of that weight.", "The d shell of Y is wide enough to take in part of the neighbours' states, so its weight in the filled states and at the Fermi level can be too high.", "The remaining notes are on the crystal's structure and ground state.", "r²SCAN can give a metal moments that are too large, or that the real one lacks, and can choose the wrong order."], "values": {"filled_shells": {"Y 4d": {"electrons_per_atom": 2.1, "centre_eV": -1.47, "lower_mark_eV": -4.1, "upper_mark_eV": -0.2}, "Cu 3d": {"electrons_per_atom": 9.7, "centre_eV": -2.97, "lower_mark_eV": -3.2, "upper_mark_eV": -2.6}, "Ag 4d": {"electrons_per_atom": 9.7, "centre_eV": -5.38, "lower_mark_eV": -5.5, "upper_mark_eV": -5.1}}, "states_at_the_fermi_level_per_eV_per_atom": 0.57, "mean_states_per_eV_per_atom_in_ranges_from_the_fermi_level": {"−1.5 to 0 eV": 0.74, "−0.3 to 0 eV": 0.7, "0 to 0.3 eV": 0.56, "0 to 1.5 eV": 0.89}, "shares_at_the_fermi_level_percent": {"Y 4d": 74, "Cu 3d": 3, "Ag 4d": 2, "the rest": 21}, "states_at_the_fermi_level_per_eV_per_atom_of_its_element": {"Y 4d": 0.71, "Cu 3d": 0.081, "Ag 4d": 0.049}}, "structure": {"cell": {"a": 5.045, "b": 19.359, "c": 5.039}, "sites": [["Y", "4c", 0, 0.0679, 0.25], ["Y", "4c", 0, 0.2502, 0.25], ["Y", "4c", 0, 0.4324, 0.25], ["Cu", "4c", 0, 0.6574, 0.25], ["Ag", "4c", 0, 0.842, 0.25]], "relaxed_in": "r²SCAN", "starting_structure": "a calculated one from the Alexandria database"}, "ground_state": {"method": "r²SCAN", "program": "our DFT code", "energy_above_hull_meV_per_atom": 40, "magnetic_order": "antiferromagnetic"}, "notes_on_the_results": {"notes": ["Within 1.5 eV of the Fermi level the density of states, per eV and atom and averaged over about 0.1 eV, is highest (1.49) at +0.55 eV. It stays above half of that from +0.33 to +0.83 eV. Within 1.5 eV of the Fermi level it is lowest (0.47) at the lower end of that range."]}, "run_times": {"this_property": ["Our DFT code, r²SCAN single point with density of states (20 atoms, 147 k-points, 676-point k-mesh for the density of states, spin-polarised): 4.0 min on 16 vCPUs (AMD EPYC)."]}}